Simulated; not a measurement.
{"material": "amorphous Al₀.₉Hf₀.₁O₁.₃₃N₀.₁₅ on GaN", "family": "amorphous insulators on GaN and silicon carbide", "design": {"channel": "GaN", "host": "Al", "guest": "Hf", "share": 0.1, "nitrogen": 0.1}, "what": "one periodic stack of amorphous Al₀.₉Hf₀.₁O₁.₃₃N₀.₁₅ and GaN(0001), with two interfaces", "formula": "Al46Ga120Hf5H18N128O76", "method": "Quenched from the melt with the learned potential PET-MAD, and partly relaxed in r²SCAN with the channel's inner planes held. The barriers use this stack's line-up, HSE06 edges for the channel, and dielectric-dependent PBE0 edges for the vibrating glass. The channel is two mirrored halves, whose backs are capped with hydrogen and face each other across a gap.", "check_against_measurements": {"summary": "Barriers for holes were compared with 18 photoemission values from three groups, mostly of simple oxides on GaN. A change of insulator within one group's values was 0.63 eV off, against 1.03 eV for predicting no change, but among the metal oxides alone it was hardly better than predicting no change. Barriers for electrons failed the same check (1.6 eV off, no better than no change), and oxynitrides, the interface's own dipole and the other properties are unchecked.", "properties": {"barrier for holes": {"bar": "missed, with an error in a change of 0.63 eV, where 0.5 was allowed and predicting no change gives 1.03", "least_change_taken_as_resolved": "0.65 eV"}}, "failed": {"barrier for electrons": "an error in a change of 1.63 eV, against a bar of 0.50 and 1.60 for predicting no change"}}, "known_limit": "Against 12 measured cases on GaN and SiC, ten of this method's conduction edges were within about 0.8 eV, as often high as low. MgO's was about 3 eV too low, and that of an oxide of Al and Ti 1.5 eV too high. So a change in the barrier for electrons between insulators was no better than predicting none.", "caveats": ["By our own rule, a cell is partly crystallised if its cations' strongest Bragg peak is over half a perfect crystal's. Glassy ones have 0.15 to 0.4 of it, and some lie between.", "The hybrid's gaps of these glasses can miss those of real films by about 2 eV either way. Silica's is 9.9 eV against a measured 8.9 (Afanas'ev and Stesmans, 2000), and MgO's barriers on GaN are 2.3 eV for holes and 0.1 for electrons, against a measured 1.2 and 2.8 (Supardan and colleagues, 2019)."], "against_photoemission": "This very pair wasn't compared. In the check's Al₂O₃ on GaN, the insulator's conduction edge over the channel's valence edge is 0.13 eV above the median of 3 series of measurements (whose values span 0.8 eV), and the barrier for holes is within 0.1 eV of the median of 2 series of measurements (whose values span 0.8 eV). Nitrogen moves the valence edge, and this design may miss by another amount.", "quench_ps": 13.8, "partly_crystallised": false, "strongest_bragg_peak_of_the_cations": 0.228, "barriers_ev": {"electrons": 2.242, "holes": 1.014}, "r2scan_gap_at_one_k_point_ev": 0.793, "largest_force_left_ev_angstrom": 0.055, "structure_from_learned_potential": {"lattice_angstrom": [[9.567, 5.524, 0.0], [-9.567, 5.524, 0.0], [0.0, 0.0, 45.678]], "sites_fractional": [["Ga", 0.0017, 0.5035, 0.6162], ["Ga", 0.1619, 0.8318, 0.6164], ["Ga", 0.0047, 0.0056, 0.6156], ["Ga", 0.1707, 0.3402, 0.6146], ["Ga", 0.3393, 0.6751, 0.6164], ["Ga", 0.3317, 0.1651, 0.6129], ["Ga", 0.498, 0.5, 0.6148], ["Ga", 0.6676, 0.836, 0.6072], ["Ga", 0.5059, 0.0028, 0.6115], ["Ga", 0.6667, 0.336, 0.6141], ["Ga", 0.8355, 0.6697, 0.6151], ["Ga", 0.8351, 0.1706, 0.613], ["N", 0.1729, 0.6723, 0.6015], ["N", 0.3335, 0.9973, 0.601], ["N", 0.1707, 0.1741, 0.5994], ["N", 0.3365, 0.5077, 0.601], ["N", 0.5001, 0.8329, 0.5984], ["N", 0.4997, 0.3353, 0.6004], ["N", 0.6648, 0.6663, 0.6009], ["N", 0.8357, 0.0026, 0.6002], ["N", 0.6703, 0.1728, 0.599], ["N", 0.8325, 0.5003, 0.6002], ["N", 0.0015, 0.8386, 0.6], ["N", 0.0029, 0.3375, 0.6004], ["Ga", 0.1676, 0.6676, 0.5584], ["Ga", 0.332, 0.9987, 0.5577], ["Ga", 0.1671, 0.168, 0.5573], ["Ga", 0.3335, 0.5012, 0.558], ["Ga", 0.4979, 0.8322, 0.556], ["Ga", 0.5001, 0.3333, 0.5575], ["Ga", 0.6667, 0.6646, 0.557], ["Ga", 0.8359, 0.002, 0.5567], ["Ga", 0.6677, 0.1684, 0.5568], ["Ga", 0.8337, 0.4997, 0.5579], ["Ga", 0.0007, 0.8341, 0.5578], ["Ga", 0.0011, 0.3351, 0.5577], ["N", 0.0, 0.5, 0.5434], ["N", 0.1667, 0.8333, 0.5434], ["N", 0.0, 0.0, 0.5434], ["N", 0.1667, 0.3333, 0.5434], ["N", 0.3333, 0.6667, 0.5434], ["N", 0.3333, 0.1667, 0.5434], ["N", 0.5, 0.5, 0.5434], ["N", 0.6667, 0.8333, 0.5434], ["N", 0.5, 0.0, 0.5434], ["N", 0.6667, 0.3333, 0.5434], ["N", 0.8333, 0.6667, 0.5434], ["N", 0.8333, 0.1667, 0.5434], ["Ga", 0.0, 0.5, 0.5005], ["Ga", 0.1667, 0.8333, 0.5005], ["Ga", 0.0, 0.0, 0.5005], ["Ga", 0.1667, 0.3333, 0.5005], ["Ga", 0.3333, 0.6667, 0.5005], ["Ga", 0.3333, 0.1667, 0.5005], ["Ga", 0.5, 0.5, 0.5005], ["Ga", 0.6667, 0.8333, 0.5005], ["Ga", 0.5, 0.0, 0.5005], ["Ga", 0.6667, 0.3333, 0.5005], ["Ga", 0.8333, 0.6667, 0.5005], ["Ga", 0.8333, 0.1667, 0.5005], ["N", 0.1667, 0.6667, 0.4865], ["N", 0.3333, 1.0, 0.4865], ["N", 0.1667, 0.1667, 0.4865], ["N", 0.3333, 0.5, 0.4865], ["N", 0.5, 0.8333, 0.4865], ["N", 0.5, 0.3333, 0.4865], ["N", 0.6667, 0.6667, 0.4865], ["N", 0.8333, 1.0, 0.4865], ["N", 0.6667, 0.1667, 0.4865], ["N", 0.8333, 0.5, 0.4865], ["N", 0.0, 0.8333, 0.4865], ["N", 1.0, 0.3333, 0.4865], ["Ga", 0.1667, 0.6667, 0.4437], ["Ga", 0.3333, 1.0, 0.4437], ["Ga", 0.1667, 0.1667, 0.4437], ["Ga", 0.3333, 0.5, 0.4437], ["Ga", 0.5, 0.8333, 0.4437], ["Ga", 0.5, 0.3333, 0.4437], ["Ga", 0.6667, 0.6667, 0.4437], ["Ga", 0.8333, 1.0, 0.4437], ["Ga", 0.6667, 0.1667, 0.4437], ["Ga", 0.8333, 0.5, 0.4437], ["Ga", 0.0, 0.8333, 0.4437], ["Ga", 1.0, 0.3333, 0.4437], ["N", 0.0, 0.5, 0.4297], ["N", 0.1667, 0.8333, 0.4297], ["N", 0.0, 0.0, 0.4297], ["N", 0.1667, 0.3333, 0.4297], ["N", 0.3333, 0.6667, 0.4297], ["N", 0.3333, 0.1667, 0.4297], ["N", 0.5, 0.5, 0.4297], ["N", 0.6667, 0.8333, 0.4297], ["N", 0.5, 0.0, 0.4297], ["N", 0.6667, 0.3333, 0.4297], ["N", 0.8333, 0.6667, 0.4297], ["N", 0.8333, 0.1667, 0.4297], ["Ga", 0.0, 0.5, 0.3868], ["Ga", 0.1667, 0.8333, 0.3868], ["Ga", 0.0, 0.0, 0.3868], ["Ga", 0.1667, 0.3333, 0.3868], ["Ga", 0.3333, 0.6667, 0.3868], ["Ga", 0.3333, 0.1667, 0.3868], ["Ga", 0.5, 0.5, 0.3868], ["Ga", 0.6667, 0.8333, 0.3868], ["Ga", 0.5, 0.0, 0.3868], ["Ga", 0.6667, 0.3333, 0.3868], ["Ga", 0.8333, 0.6667, 0.3868], ["Ga", 0.8333, 0.1667, 0.3868], ["N", 0.1667, 0.6667, 0.3728], ["N", 0.3333, 1.0, 0.3728], ["N", 0.1667, 0.1667, 0.3728], ["N", 0.3333, 0.5, 0.3728], ["N", 0.5, 0.8333, 0.3728], ["N", 0.5, 0.3333, 0.3728], ["N", 0.6667, 0.6667, 0.3728], ["N", 0.8333, 1.0, 0.3728], ["N", 0.6667, 0.1667, 0.3728], ["N", 0.8333, 0.5, 0.3728], ["N", 0.0, 0.8333, 0.3728], ["N", 1.0, 0.3333, 0.3728], ["H", 0.3333, 1.0, 0.3505], ["H", 0.1667, 0.1667, 0.3505], ["H", 0.3333, 0.5, 0.3505], ["H", 0.5, 0.8333, 0.3505], ["H", 0.6667, 0.6667, 0.3505], ["H", 0.6667, 0.1667, 0.3505], ["H", 0.8333, 0.5, 0.3505], ["H", 0.0, 0.8333, 0.3505], ["H", 1.0, 0.3333, 0.3505], ["Ga", 0.9977, 0.4977, 0.0022], ["Ga", 0.1619, 0.8299, 0.0023], ["Ga", 0.0043, 0.9964, 0.9982], ["Ga", 0.1696, 0.3289, 0.999], ["Ga", 0.3315, 0.667, 0.9969], ["Ga", 0.3373, 0.1639, 0.002], ["Ga", 0.4984, 0.4987, 0.0036], ["Ga", 0.6755, 0.8465, 0.0001], ["Ga", 0.4974, 0.9922, 0.9994], ["Ga", 0.6617, 0.3258, 0.0027], ["Ga", 0.8282, 0.6657, 0.0026], ["Ga", 0.8369, 0.1717, 0.9982], ["N", 0.1648, 0.6641, 0.0149], ["N", 0.3324, 0.9946, 0.0143], ["N", 0.1678, 0.1615, 0.0138], ["N", 0.3297, 0.4999, 0.0133], ["N", 0.5016, 0.8302, 0.0132], ["N", 0.5003, 0.3309, 0.0166], ["N", 0.6641, 0.6719, 0.0145], ["N", 0.8442, 0.0094, 0.0135], ["N", 0.6663, 0.1613, 0.0138], ["N", 0.8284, 0.4971, 0.0141], ["N", 0.9948, 0.831, 0.0149], ["N", 0.004, 0.3328, 0.0134], ["Ga", 0.1674, 0.6664, 0.057], ["Ga", 0.3338, 0.9994, 0.0571], ["Ga", 0.1663, 0.1657, 0.0567], ["Ga", 0.3317, 0.5004, 0.0564], ["Ga", 0.4999, 0.8324, 0.0563], ["Ga", 0.4999, 0.3327, 0.0583], ["Ga", 0.6663, 0.6681, 0.0573], ["Ga", 0.8355, 0.0018, 0.0564], ["Ga", 0.6668, 0.1651, 0.0568], ["Ga", 0.8329, 0.4997, 0.0574], ["Ga", 0.9996, 0.8341, 0.0574], ["Ga", 0.0006, 0.3325, 0.0566], ["N", 0.0, 0.5, 0.0709], ["N", 0.1667, 0.8333, 0.0709], ["N", 0.0, 0.0, 0.0709], ["N", 0.1667, 0.3333, 0.0709], ["N", 0.3333, 0.6667, 0.0709], ["N", 0.3333, 0.1667, 0.0709], ["N", 0.5, 0.5, 0.0709], ["N", 0.6667, 0.8333, 0.0709], ["N", 0.5, 0.0, 0.0709], ["N", 0.6667, 0.3333, 0.0709], ["N", 0.8333, 0.6667, 0.0709], ["N", 0.8333, 0.1667, 0.0709], ["Ga", 0.0, 0.5, 0.1137], ["Ga", 0.1667, 0.8333, 0.1137], ["Ga", 0.0, 0.0, 0.1137], ["Ga", 0.1667, 0.3333, 0.1137], ["Ga", 0.3333, 0.6667, 0.1137], ["Ga", 0.3333, 0.1667, 0.1137], ["Ga", 0.5, 0.5, 0.1137], ["Ga", 0.6667, 0.8333, 0.1137], ["Ga", 0.5, 0.0, 0.1137], ["Ga", 0.6667, 0.3333, 0.1137], ["Ga", 0.8333, 0.6667, 0.1137], ["Ga", 0.8333, 0.1667, 0.1137], ["N", 0.1667, 0.6667, 0.1277], ["N", 0.3333, 1.0, 0.1277], ["N", 0.1667, 0.1667, 0.1277], ["N", 0.3333, 0.5, 0.1277], ["N", 0.5, 0.8333, 0.1277], ["N", 0.5, 0.3333, 0.1277], ["N", 0.6667, 0.6667, 0.1277], ["N", 0.8333, 1.0, 0.1277], ["N", 0.6667, 0.1667, 0.1277], ["N", 0.8333, 0.5, 0.1277], ["N", 0.0, 0.8333, 0.1277], ["N", 1.0, 0.3333, 0.1277], ["Ga", 0.1667, 0.6667, 0.1706], ["Ga", 0.3333, 1.0, 0.1706], ["Ga", 0.1667, 0.1667, 0.1706], ["Ga", 0.3333, 0.5, 0.1706], ["Ga", 0.5, 0.8333, 0.1706], ["Ga", 0.5, 0.3333, 0.1706], ["Ga", 0.6667, 0.6667, 0.1706], ["Ga", 0.8333, 1.0, 0.1706], ["Ga", 0.6667, 0.1667, 0.1706], ["Ga", 0.8333, 0.5, 0.1706], ["Ga", 0.0, 0.8333, 0.1706], ["Ga", 1.0, 0.3333, 0.1706], ["N", 0.0, 0.5, 0.1846], ["N", 0.1667, 0.8333, 0.1846], ["N", 0.0, 0.0, 0.1846], ["N", 0.1667, 0.3333, 0.1846], ["N", 0.3333, 0.6667, 0.1846], ["N", 0.3333, 0.1667, 0.1846], ["N", 0.5, 0.5, 0.1846], ["N", 0.6667, 0.8333, 0.1846], ["N", 0.5, 0.0, 0.1846], ["N", 0.6667, 0.3333, 0.1846], ["N", 0.8333, 0.6667, 0.1846], ["N", 0.8333, 0.1667, 0.1846], ["Ga", 0.0, 0.5, 0.2274], ["Ga", 0.1667, 0.8333, 0.2274], ["Ga", 0.0, 0.0, 0.2274], ["Ga", 0.1667, 0.3333, 0.2274], ["Ga", 0.3333, 0.6667, 0.2274], ["Ga", 0.3333, 0.1667, 0.2274], ["Ga", 0.5, 0.5, 0.2274], ["Ga", 0.6667, 0.8333, 0.2274], ["Ga", 0.5, 0.0, 0.2274], ["Ga", 0.6667, 0.3333, 0.2274], ["Ga", 0.8333, 0.6667, 0.2274], ["Ga", 0.8333, 0.1667, 0.2274], ["N", 0.1667, 0.6667, 0.2414], ["N", 0.3333, 1.0, 0.2414], ["N", 0.1667, 0.1667, 0.2414], ["N", 0.3333, 0.5, 0.2414], ["N", 0.5, 0.8333, 0.2414], ["N", 0.5, 0.3333, 0.2414], ["N", 0.6667, 0.6667, 0.2414], ["N", 0.8333, 1.0, 0.2414], ["N", 0.6667, 0.1667, 0.2414], ["N", 0.8333, 0.5, 0.2414], ["N", 0.0, 0.8333, 0.2414], ["N", 1.0, 0.3333, 0.2414], ["H", 0.3333, 1.0, 0.2638], ["H", 0.1667, 0.1667, 0.2638], ["H", 0.3333, 0.5, 0.2638], ["H", 0.5, 0.8333, 0.2638], ["H", 0.6667, 0.6667, 0.2638], ["H", 0.6667, 0.1667, 0.2638], ["H", 0.8333, 0.5, 0.2638], ["H", 0.0, 0.8333, 0.2638], ["H", 1.0, 0.3333, 0.2638], ["N", 0.039, 0.4647, 0.7425], ["O", 0.5969, 0.0383, 0.8535], ["O", 0.6458, 0.5065, 0.8238], ["O", 0.7924, 0.2286, 0.9055], ["Al", 0.4954, 0.1373, 0.9441], ["Al", 0.9601, 0.2701, 0.8854], ["Al", 0.1399, 0.6567, 0.9479], ["O", 0.3627, 0.5934, 0.8993], ["Al", 0.728, 0.0759, 0.7836], ["Al", 0.9698, 0.6559, 0.6706], ["Al", 0.3564, 0.1486, 0.7267], ["O", 0.1517, 0.2597, 0.7096], ["Al", 0.1697, 0.009, 0.6696], ["Al", 0.7327, 0.9759, 0.8444], ["Al", 0.3112, 0.3637, 0.7306], ["N", 0.3146, 0.6893, 0.9567], ["O", 0.5364, 0.704, 0.789], ["Al", 0.8076, 0.7341, 0.8766], ["N", 0.4862, 0.1411, 0.9052], ["O", 0.6276, 0.8461, 0.6991], ["Al", 0.1575, 0.6337, 0.8253], ["O", 0.7928, 0.7332, 0.8005], ["O", 0.842, 0.248, 0.7961], ["Al", 0.8929, 0.4413, 0.7195], ["Al", 0.6811, 0.173, 0.6695], ["Al", 0.3579, 0.3165, 0.944], ["Hf", 0.6684, 0.4774, 0.9399], ["O", 0.044, 0.9588, 0.8104], ["O", 0.3707, 0.1732, 0.9617], ["O", 0.3591, 0.4836, 0.8283], ["Al", 0.458, 0.0934, 0.783], ["O", 0.8754, 0.7816, 0.913], ["O", 0.8677, 0.6291, 0.8589], ["Al", 0.79, 0.0767, 0.9292], ["O", 0.9886, 0.5025, 0.9615], ["O", 0.7247, 0.065, 0.7453], ["Al", 0.1892, 0.5136, 0.8859], ["O", 0.1659, 0.9328, 0.9037], ["O", 0.3294, 0.5223, 0.7099], ["O", 0.2612, 0.9261, 0.8541], ["Al", 0.3401, 0.5185, 0.6714], ["Al", 0.1735, 0.1128, 0.7859], ["Hf", 0.3106, 0.1115, 0.8845], ["O", 0.0512, 0.4187, 0.9119], ["Al", 0.2423, 0.2882, 0.8461], ["Al", 0.7566, 0.9401, 0.7244], ["O", 0.4979, 0.4169, 0.9141], ["Al", 0.562, 0.3313, 0.8348], ["O", 0.1927, 0.0266, 0.7081], ["O", 0.8496, 0.2097, 0.9577], ["O", 0.399, 0.2741, 0.8521], ["O", 0.7468, 0.3378, 0.7488], ["O", 0.6491, 0.3094, 0.9601], ["Al", 0.8969, 0.371, 0.9336], ["O", 0.0602, 0.7207, 0.8171], ["O", 0.9338, 0.3999, 0.8602], ["O", 0.5678, 0.8054, 0.8469], ["O", 0.4359, 0.3078, 0.7061], ["O", 0.8403, 0.1831, 0.6537], ["Al", 0.5225, 0.8832, 0.6785], ["Al", 0.4357, 0.7946, 0.785], ["Al", 0.6637, 0.6776, 0.7687], ["O", 0.3774, 0.8372, 0.8904], ["Al", 0.0898, 0.1415, 0.9348], ["O", 0.6187, 0.2899, 0.6546], ["O", 0.3326, 0.1516, 0.6542], ["O", 0.6145, 0.5093, 0.7611], ["O", 0.0135, 0.5395, 0.6543], ["O", 0.5016, 0.9954, 0.9589], ["O", 0.7685, 0.8386, 0.7531], ["O", 0.1354, 0.8397, 0.6575], ["O", 0.6679, 0.3177, 0.8621], ["O", 0.5617, 0.261, 0.7994], ["Al", 0.9455, 0.3044, 0.8292], ["O", 0.0865, 0.6931, 0.9144], ["N", 0.894, 0.1491, 0.8526], ["Al", 0.4741, 0.3123, 0.6688], ["O", 0.0119, 0.046, 0.7644], ["O", 0.3956, 0.6962, 0.6576], ["N", 0.0909, 0.4603, 0.8082], ["O", 0.7878, 0.6623, 0.9618], ["O", 0.8367, 0.889, 0.8608], ["Al", 0.5047, 0.5682, 0.9006], ["Hf", 0.0104, 0.191, 0.6762], ["Al", 0.2302, 0.4203, 0.7977], ["O", 0.1822, 0.2488, 0.8092], ["Al", 0.2316, 0.559, 0.7402], ["O", 0.2492, 0.2029, 0.9154], ["O", 0.1176, 0.7955, 0.9633], ["O", 0.7753, 0.9744, 0.8053], ["Al", 0.1628, 0.906, 0.8211], ["N", 0.9541, 0.1128, 0.9095], ["O", 0.3274, 0.7256, 0.7558], ["Al", 0.6557, 0.1662, 0.7278], ["O", 0.9231, 0.5983, 0.7059], ["O", 0.4953, 0.4576, 0.9649], ["O", 0.7366, 0.9117, 0.9603], ["Hf", 0.5554, 0.6289, 0.8287], ["O", 0.8376, 0.6716, 0.6537], ["O", 0.0227, 0.9772, 0.9555], ["Al", 0.9498, 0.4209, 0.7774], ["O", 0.1721, 0.6399, 0.8643], ["Al", 0.8288, 0.4618, 0.8743], ["Al", 0.6779, 0.4064, 0.7747], ["Al", 0.4435, 0.8668, 0.8523], ["O", 0.7852, 0.2776, 0.7002], ["O", 0.3398, 0.7678, 0.8195], ["O", 0.1903, 0.2901, 0.9595], ["Al", 0.198, 0.7971, 0.8851], ["O", 0.1445, 0.113, 0.8614], ["O", 0.8116, 0.4677, 0.9136], ["O", 0.9241, 0.0422, 0.7095], ["O", 0.462, 0.4618, 0.6557], ["O", 0.1798, 0.3766, 0.6554], ["Al", 0.888, 0.9169, 0.7883], ["O", 0.5382, 0.9872, 0.7893], ["O", 0.288, 0.0275, 0.7963], ["Hf", 0.4665, 0.797, 0.9251], ["O", 0.8462, 0.4967, 0.7934], ["N", 0.0423, 0.0543, 0.6549], ["O", 0.2857, 0.4556, 0.7619], ["Al", 0.0489, 0.8366, 0.9316], ["O", 0.6382, 0.9648, 0.9107], ["O", 0.573, 0.9974, 0.6478], ["O", 0.559, 0.0513, 0.6972], ["O", 0.5959, 0.6988, 0.9269], ["O", 0.1546, 0.3584, 0.8679], ["O", 0.4838, 0.1223, 0.7449], ["Al", 0.0913, 0.0982, 0.7293], ["Al", 0.8612, 0.6297, 0.8172], ["Al", 0.768, 0.7937, 0.9411], ["O", 0.6249, 0.6215, 0.8724], ["Al", 0.9732, 0.0566, 0.8712], ["Al", 0.6313, 0.1572, 0.8835], ["N", 0.2708, 0.2014, 0.7528]]}, "structure_after_r2scan": {"lattice_angstrom": [[9.567, 5.524, 0.0], [-9.567, 5.524, 0.0], [0.0, 0.0, 45.678]], "sites_fractional": [["Ga", 0.0002, 0.5033, 0.6161], ["Ga", 0.1598, 0.8313, 0.6166], ["Ga", 0.0028, 0.0059, 0.6156], ["Ga", 0.1686, 0.3396, 0.6148], ["Ga", 0.3373, 0.6743, 0.6162], ["Ga", 0.33, 0.1649, 0.6132], ["Ga", 0.4962, 0.4996, 0.615], ["Ga", 0.666, 0.8362, 0.6079], ["Ga", 0.5041, 0.0019, 0.6114], ["Ga", 0.6648, 0.3354, 0.6143], ["Ga", 0.8342, 0.6698, 0.6151], ["Ga", 0.8334, 0.1707, 0.6128], ["N", 0.1712, 0.6723, 0.6014], ["N", 0.332, 0.9973, 0.6011], ["N", 0.1697, 0.1743, 0.5994], ["N", 0.3349, 0.5072, 0.6009], ["N", 0.4984, 0.8321, 0.5983], ["N", 0.498, 0.335, 0.6005], ["N", 0.663, 0.6662, 0.601], ["N", 0.8339, 0.0026, 0.6001], ["N", 0.6682, 0.1724, 0.5989], ["N", 0.8307, 0.4999, 0.6002], ["N", 0.0002, 0.8386, 0.6], ["N", 0.0016, 0.3375, 0.6003], ["Ga", 0.1674, 0.6678, 0.5585], ["Ga", 0.3317, 0.9987, 0.5579], ["Ga", 0.1671, 0.1682, 0.5575], ["Ga", 0.3332, 0.5011, 0.5581], ["Ga", 0.4979, 0.8321, 0.5561], ["Ga", 0.4999, 0.3335, 0.5576], ["Ga", 0.6665, 0.6648, 0.5573], ["Ga", 0.8355, 0.0018, 0.5569], ["Ga", 0.6675, 0.1685, 0.5569], ["Ga", 0.8333, 0.4996, 0.558], ["Ga", 0.0005, 0.8342, 0.5579], ["Ga", 0.0011, 0.3352, 0.5578], ["N", 0.0, 0.5, 0.5434], ["N", 0.1667, 0.8333, 0.5434], ["N", 0.0, 0.0, 0.5434], ["N", 0.1667, 0.3333, 0.5434], ["N", 0.3333, 0.6667, 0.5434], ["N", 0.3333, 0.1667, 0.5434], ["N", 0.5, 0.5, 0.5434], ["N", 0.6667, 0.8333, 0.5434], ["N", 0.5, 0.0, 0.5434], ["N", 0.6667, 0.3333, 0.5434], ["N", 0.8333, 0.6667, 0.5434], ["N", 0.8333, 0.1667, 0.5434], ["Ga", 0.0, 0.5, 0.5005], ["Ga", 0.1667, 0.8333, 0.5005], ["Ga", 0.0, 0.0, 0.5005], ["Ga", 0.1667, 0.3333, 0.5005], ["Ga", 0.3333, 0.6667, 0.5005], ["Ga", 0.3333, 0.1667, 0.5005], ["Ga", 0.5, 0.5, 0.5005], ["Ga", 0.6667, 0.8333, 0.5005], ["Ga", 0.5, 0.0, 0.5005], ["Ga", 0.6667, 0.3333, 0.5005], ["Ga", 0.8333, 0.6667, 0.5005], ["Ga", 0.8333, 0.1667, 0.5005], ["N", 0.1667, 0.6667, 0.4865], ["N", 0.3333, 1.0, 0.4865], ["N", 0.1667, 0.1667, 0.4865], ["N", 0.3333, 0.5, 0.4865], ["N", 0.5, 0.8333, 0.4865], ["N", 0.5, 0.3333, 0.4865], ["N", 0.6667, 0.6667, 0.4865], ["N", 0.8333, 1.0, 0.4865], ["N", 0.6667, 0.1667, 0.4865], ["N", 0.8333, 0.5, 0.4865], ["N", 0.0, 0.8333, 0.4865], ["N", 1.0, 0.3333, 0.4865], ["Ga", 0.1667, 0.6667, 0.4437], ["Ga", 0.3333, 1.0, 0.4437], ["Ga", 0.1667, 0.1667, 0.4437], ["Ga", 0.3333, 0.5, 0.4437], ["Ga", 0.5, 0.8333, 0.4437], ["Ga", 0.5, 0.3333, 0.4437], ["Ga", 0.6667, 0.6667, 0.4437], ["Ga", 0.8333, 1.0, 0.4437], ["Ga", 0.6667, 0.1667, 0.4437], ["Ga", 0.8333, 0.5, 0.4437], ["Ga", 0.0, 0.8333, 0.4437], ["Ga", 1.0, 0.3333, 0.4437], ["N", 0.0, 0.5, 0.4297], ["N", 0.1667, 0.8333, 0.4297], ["N", 0.0, 0.0, 0.4297], ["N", 0.1667, 0.3333, 0.4297], ["N", 0.3333, 0.6667, 0.4297], ["N", 0.3333, 0.1667, 0.4297], ["N", 0.5, 0.5, 0.4297], ["N", 0.6667, 0.8333, 0.4297], ["N", 0.5, 0.0, 0.4297], ["N", 0.6667, 0.3333, 0.4297], ["N", 0.8333, 0.6667, 0.4297], ["N", 0.8333, 0.1667, 0.4297], ["Ga", 0.0, 0.5, 0.3868], ["Ga", 0.1667, 0.8333, 0.3868], ["Ga", 0.0, 0.0, 0.3868], ["Ga", 0.1667, 0.3333, 0.3868], ["Ga", 0.3333, 0.6667, 0.3868], ["Ga", 0.3333, 0.1667, 0.3868], ["Ga", 0.5, 0.5, 0.3868], ["Ga", 0.6667, 0.8333, 0.3868], ["Ga", 0.5, 0.0, 0.3868], ["Ga", 0.6667, 0.3333, 0.3868], ["Ga", 0.8333, 0.6667, 0.3868], ["Ga", 0.8333, 0.1667, 0.3868], ["N", 0.1667, 0.6667, 0.3728], ["N", 0.3333, 1.0, 0.3728], ["N", 0.1667, 0.1667, 0.3728], ["N", 0.3333, 0.5, 0.3728], ["N", 0.5, 0.8333, 0.3728], ["N", 0.5, 0.3333, 0.3728], ["N", 0.6667, 0.6667, 0.3728], ["N", 0.8333, 1.0, 0.3728], ["N", 0.6667, 0.1667, 0.3728], ["N", 0.8333, 0.5, 0.3728], ["N", 0.0, 0.8333, 0.3728], ["N", 1.0, 0.3333, 0.3728], ["H", 0.3333, 1.0, 0.3505], ["H", 0.1667, 0.1667, 0.3505], ["H", 0.3333, 0.5, 0.3505], ["H", 0.5, 0.8333, 0.3505], ["H", 0.6667, 0.6667, 0.3505], ["H", 0.6667, 0.1667, 0.3505], ["H", 0.8333, 0.5, 0.3505], ["H", 0.0, 0.8333, 0.3505], ["H", 1.0, 0.3333, 0.3505], ["Ga", 0.9975, 0.4956, 0.0018], ["Ga", 0.1613, 0.8279, 0.0018], ["Ga", 0.0046, 0.9953, 0.9977], ["Ga", 0.1701, 0.3276, 0.9986], ["Ga", 0.3313, 0.666, 0.9965], ["Ga", 0.3376, 0.1625, 0.0015], ["Ga", 0.4985, 0.4968, 0.003], ["Ga", 0.6768, 0.8445, 0.0001], ["Ga", 0.4982, 0.991, 0.9992], ["Ga", 0.662, 0.3245, 0.0022], ["Ga", 0.8287, 0.6637, 0.002], ["Ga", 0.8368, 0.1696, 0.9981], ["N", 0.1645, 0.6626, 0.0147], ["N", 0.3322, 0.9929, 0.0141], ["N", 0.1685, 0.1605, 0.0137], ["N", 0.3304, 0.4984, 0.0132], ["N", 0.5026, 0.8291, 0.0132], ["N", 0.5008, 0.3293, 0.0164], ["N", 0.6647, 0.6699, 0.0144], ["N", 0.8449, 0.0084, 0.0137], ["N", 0.667, 0.1606, 0.0138], ["N", 0.8287, 0.4956, 0.0141], ["N", 0.9947, 0.8298, 0.0147], ["N", 0.0043, 0.3313, 0.0133], ["Ga", 0.1672, 0.6662, 0.0569], ["Ga", 0.3336, 0.9992, 0.0569], ["Ga", 0.1663, 0.1656, 0.0564], ["Ga", 0.3318, 0.5002, 0.0562], ["Ga", 0.4999, 0.8322, 0.0561], ["Ga", 0.5, 0.3326, 0.0581], ["Ga", 0.6662, 0.6678, 0.0571], ["Ga", 0.8358, 0.002, 0.0564], ["Ga", 0.6668, 0.1651, 0.0566], ["Ga", 0.8328, 0.4995, 0.0572], ["Ga", 0.9995, 0.834, 0.0572], ["Ga", 0.0008, 0.3323, 0.0564], ["N", 0.0, 0.5, 0.0709], ["N", 0.1667, 0.8333, 0.0709], ["N", 0.0, 0.0, 0.0709], ["N", 0.1667, 0.3333, 0.0709], ["N", 0.3333, 0.6667, 0.0709], ["N", 0.3333, 0.1667, 0.0709], ["N", 0.5, 0.5, 0.0709], ["N", 0.6667, 0.8333, 0.0709], ["N", 0.5, 0.0, 0.0709], ["N", 0.6667, 0.3333, 0.0709], ["N", 0.8333, 0.6667, 0.0709], ["N", 0.8333, 0.1667, 0.0709], ["Ga", 0.0, 0.5, 0.1137], ["Ga", 0.1667, 0.8333, 0.1137], ["Ga", 0.0, 0.0, 0.1137], ["Ga", 0.1667, 0.3333, 0.1137], ["Ga", 0.3333, 0.6667, 0.1137], ["Ga", 0.3333, 0.1667, 0.1137], ["Ga", 0.5, 0.5, 0.1137], ["Ga", 0.6667, 0.8333, 0.1137], ["Ga", 0.5, 0.0, 0.1137], ["Ga", 0.6667, 0.3333, 0.1137], ["Ga", 0.8333, 0.6667, 0.1137], ["Ga", 0.8333, 0.1667, 0.1137], ["N", 0.1667, 0.6667, 0.1277], ["N", 0.3333, 1.0, 0.1277], ["N", 0.1667, 0.1667, 0.1277], ["N", 0.3333, 0.5, 0.1277], ["N", 0.5, 0.8333, 0.1277], ["N", 0.5, 0.3333, 0.1277], ["N", 0.6667, 0.6667, 0.1277], ["N", 0.8333, 1.0, 0.1277], ["N", 0.6667, 0.1667, 0.1277], ["N", 0.8333, 0.5, 0.1277], ["N", 0.0, 0.8333, 0.1277], ["N", 1.0, 0.3333, 0.1277], ["Ga", 0.1667, 0.6667, 0.1706], ["Ga", 0.3333, 1.0, 0.1706], ["Ga", 0.1667, 0.1667, 0.1706], ["Ga", 0.3333, 0.5, 0.1706], ["Ga", 0.5, 0.8333, 0.1706], ["Ga", 0.5, 0.3333, 0.1706], ["Ga", 0.6667, 0.6667, 0.1706], ["Ga", 0.8333, 1.0, 0.1706], ["Ga", 0.6667, 0.1667, 0.1706], ["Ga", 0.8333, 0.5, 0.1706], ["Ga", 0.0, 0.8333, 0.1706], ["Ga", 1.0, 0.3333, 0.1706], ["N", 0.0, 0.5, 0.1846], ["N", 0.1667, 0.8333, 0.1846], ["N", 0.0, 0.0, 0.1846], ["N", 0.1667, 0.3333, 0.1846], ["N", 0.3333, 0.6667, 0.1846], ["N", 0.3333, 0.1667, 0.1846], ["N", 0.5, 0.5, 0.1846], ["N", 0.6667, 0.8333, 0.1846], ["N", 0.5, 0.0, 0.1846], ["N", 0.6667, 0.3333, 0.1846], ["N", 0.8333, 0.6667, 0.1846], ["N", 0.8333, 0.1667, 0.1846], ["Ga", 0.0, 0.5, 0.2274], ["Ga", 0.1667, 0.8333, 0.2274], ["Ga", 0.0, 0.0, 0.2274], ["Ga", 0.1667, 0.3333, 0.2274], ["Ga", 0.3333, 0.6667, 0.2274], ["Ga", 0.3333, 0.1667, 0.2274], ["Ga", 0.5, 0.5, 0.2274], ["Ga", 0.6667, 0.8333, 0.2274], ["Ga", 0.5, 0.0, 0.2274], ["Ga", 0.6667, 0.3333, 0.2274], ["Ga", 0.8333, 0.6667, 0.2274], ["Ga", 0.8333, 0.1667, 0.2274], ["N", 0.1667, 0.6667, 0.2414], ["N", 0.3333, 1.0, 0.2414], ["N", 0.1667, 0.1667, 0.2414], ["N", 0.3333, 0.5, 0.2414], ["N", 0.5, 0.8333, 0.2414], ["N", 0.5, 0.3333, 0.2414], ["N", 0.6667, 0.6667, 0.2414], ["N", 0.8333, 1.0, 0.2414], ["N", 0.6667, 0.1667, 0.2414], ["N", 0.8333, 0.5, 0.2414], ["N", 0.0, 0.8333, 0.2414], ["N", 1.0, 0.3333, 0.2414], ["H", 0.3333, 1.0, 0.2638], ["H", 0.1667, 0.1667, 0.2638], ["H", 0.3333, 0.5, 0.2638], ["H", 0.5, 0.8333, 0.2638], ["H", 0.6667, 0.6667, 0.2638], ["H", 0.6667, 0.1667, 0.2638], ["H", 0.8333, 0.5, 0.2638], ["H", 0.0, 0.8333, 0.2638], ["H", 1.0, 0.3333, 0.2638], ["N", 0.0308, 0.4581, 0.7423], ["O", 0.5935, 0.0316, 0.8536], ["O", 0.6423, 0.5, 0.8235], ["O", 0.7864, 0.2186, 0.9054], ["Al", 0.4955, 0.1333, 0.9436], ["Al", 0.9559, 0.2627, 0.8851], ["Al", 0.1359, 0.6496, 0.9475], ["O", 0.358, 0.5873, 0.8986], ["Al", 0.721, 0.0706, 0.7835], ["Al", 0.9629, 0.6517, 0.671], ["Al", 0.3477, 0.1432, 0.7269], ["O", 0.1468, 0.257, 0.7093], ["Al", 0.1637, 0.0077, 0.6698], ["Al", 0.7299, 0.9702, 0.8441], ["Al", 0.3049, 0.36, 0.7309], ["N", 0.3113, 0.6837, 0.9564], ["O", 0.529, 0.6979, 0.7883], ["Al", 0.8035, 0.7275, 0.8764], ["N", 0.4843, 0.1363, 0.9048], ["O", 0.6234, 0.8431, 0.6985], ["Al", 0.1521, 0.6288, 0.8252], ["O", 0.7835, 0.7264, 0.8004], ["O", 0.8371, 0.2426, 0.7958], ["Al", 0.8835, 0.4333, 0.7198], ["Al", 0.6756, 0.1688, 0.6694], ["Al", 0.3566, 0.3121, 0.9435], ["Hf", 0.6656, 0.4714, 0.939], ["O", 0.0353, 0.9513, 0.8098], ["O", 0.3724, 0.171, 0.9614], ["O", 0.3569, 0.4778, 0.828], ["Al", 0.4498, 0.0868, 0.7829], ["O", 0.871, 0.7744, 0.913], ["O", 0.8629, 0.6226, 0.8584], ["Al", 0.7888, 0.0703, 0.9289], ["O", 0.9848, 0.4955, 0.9611], ["O", 0.7153, 0.0575, 0.7452], ["Al", 0.1836, 0.5068, 0.8854], ["O", 0.1626, 0.927, 0.9037], ["O", 0.323, 0.5191, 0.71], ["O", 0.253, 0.9201, 0.8539], ["Al", 0.3353, 0.5166, 0.6717], ["Al", 0.1643, 0.1063, 0.7859], ["Hf", 0.3067, 0.1055, 0.8842], ["O", 0.0459, 0.4117, 0.9115], ["Al", 0.2383, 0.2821, 0.8458], ["Al", 0.7502, 0.9353, 0.7243], ["O", 0.4952, 0.4107, 0.9135], ["Al", 0.5576, 0.3253, 0.8344], ["O", 0.1848, 0.0233, 0.7081], ["O", 0.8471, 0.2031, 0.9575], ["O", 0.3946, 0.2664, 0.8515], ["O", 0.7351, 0.3302, 0.7479], ["O", 0.6507, 0.3066, 0.9598], ["Al", 0.8917, 0.3633, 0.9333], ["O", 0.0535, 0.7144, 0.8168], ["O", 0.9294, 0.3918, 0.8599], ["O", 0.5652, 0.7992, 0.8464], ["O", 0.4286, 0.303, 0.7063], ["O", 0.8366, 0.1831, 0.6532], ["Al", 0.5172, 0.8798, 0.6782], ["Al", 0.4288, 0.7886, 0.7848], ["Al", 0.6558, 0.6712, 0.768], ["O", 0.374, 0.8317, 0.8896], ["Al", 0.0887, 0.1378, 0.9345], ["O", 0.6136, 0.2868, 0.6546], ["O", 0.3281, 0.1504, 0.6542], ["O", 0.6061, 0.5025, 0.7609], ["O", 0.0099, 0.5392, 0.6541], ["O", 0.5028, 0.9932, 0.959], ["O", 0.7622, 0.8317, 0.7525], ["O", 0.1307, 0.8389, 0.6574], ["O", 0.6651, 0.3125, 0.8613], ["O", 0.556, 0.2546, 0.7989], ["Al", 0.9416, 0.2972, 0.8289], ["O", 0.0846, 0.6878, 0.9142], ["N", 0.8907, 0.1421, 0.8523], ["Al", 0.4697, 0.3103, 0.6693], ["O", 0.0032, 0.0422, 0.7643], ["O", 0.391, 0.6949, 0.6575], ["N", 0.0865, 0.4557, 0.808], ["O", 0.7847, 0.6541, 0.9615], ["O", 0.8335, 0.8822, 0.8605], ["Al", 0.4992, 0.5609, 0.8999], ["Hf", 0.0042, 0.1896, 0.6766], ["Al", 0.2263, 0.4158, 0.7979], ["O", 0.1755, 0.2434, 0.8092], ["Al", 0.2229, 0.5533, 0.7404], ["O", 0.2475, 0.1982, 0.9152], ["O", 0.112, 0.787, 0.9632], ["O", 0.7682, 0.9683, 0.8049], ["Al", 0.1548, 0.8999, 0.8208], ["N", 0.9522, 0.1069, 0.9091], ["O", 0.319, 0.7205, 0.7558], ["Al", 0.6463, 0.1589, 0.7277], ["O", 0.9112, 0.5887, 0.7056], ["O", 0.4938, 0.4533, 0.9644], ["O", 0.741, 0.9042, 0.9609], ["Hf", 0.5534, 0.6239, 0.8279], ["O", 0.8332, 0.6699, 0.6536], ["O", 0.0287, 0.9769, 0.9557], ["Al", 0.9469, 0.4169, 0.7776], ["O", 0.1666, 0.6338, 0.8642], ["Al", 0.8264, 0.4565, 0.8736], ["Al", 0.6714, 0.4005, 0.7743], ["Al", 0.4418, 0.8595, 0.8518], ["O", 0.7794, 0.2689, 0.7001], ["O", 0.335, 0.7616, 0.8194], ["O", 0.1898, 0.2874, 0.9593], ["Al", 0.1941, 0.7917, 0.8847], ["O", 0.1408, 0.1068, 0.8612], ["O", 0.8076, 0.4603, 0.9128], ["O", 0.9173, 0.0405, 0.7095], ["O", 0.4568, 0.4594, 0.6558], ["O", 0.1752, 0.3771, 0.6552], ["Al", 0.8801, 0.9105, 0.7879], ["O", 0.5308, 0.9812, 0.7892], ["O", 0.2801, 0.0219, 0.7961], ["Hf", 0.4606, 0.7882, 0.9241], ["O", 0.8402, 0.4911, 0.7926], ["N", 0.0372, 0.0546, 0.6548], ["O", 0.2795, 0.4514, 0.7619], ["Al", 0.046, 0.8314, 0.9316], ["O", 0.6388, 0.9486, 0.9114], ["O", 0.5706, 0.9943, 0.6475], ["O", 0.55, 0.0459, 0.6967], ["O", 0.5891, 0.6875, 0.927], ["O", 0.1514, 0.3524, 0.8677], ["O", 0.4736, 0.1138, 0.7447], ["Al", 0.084, 0.0958, 0.7295], ["Al", 0.8539, 0.6227, 0.8166], ["Al", 0.7601, 0.7825, 0.9407], ["O", 0.6209, 0.6164, 0.872], ["Al", 0.9694, 0.0498, 0.871], ["Al", 0.6284, 0.1547, 0.8825], ["N", 0.2625, 0.1971, 0.7528]]}, "definitions": "The barrier for holes is the channel's valence edge less the insulator's, and that for electrons is the insulator's conduction edge less the channel's. By our own rule, the glass's valence edge passes over one filled level for every 20 anions, which in oxides usually puts it 0.2 to 0.7 eV under the highest, and with nitrogen can put it further. Its conduction edge passes over up to as many empty levels that are spread over fewer than ten atoms.", "run_times": ["r²SCAN and HSE06 on the channel's crystal (4 atoms): 11 s on 16 vCPUs (Intel Xeon).", "melt, quench and vibrations of the glass with PET-MAD, 6 runs (124 atoms): 1,663 to 3,257 s each on 4 vCPUs (AMD EPYC, Intel Xeon).", "r²SCAN relaxation of the glass in the DFT code, 6 runs (124 atoms): 115 to 425 s each on 16 vCPUs (AMD EPYC, Intel Xeon).", "levels of the glass in the DFT code, once with HSE06 and twice with dielectric-dependent PBE0, 6 runs (124 atoms): 215 to 1,347 s each on 16 vCPUs (AMD EPYC, Intel Xeon).", "melt and quench of the insulator on the channel with PET-MAD, 10 runs (303 atoms): 1,576 to 2,410 s each on 16 vCPUs (AMD EPYC).", "r²SCAN relaxation of the stack in the DFT code, 10 runs (393 atoms): 357 to 1,080 s each on 16 vCPUs (AMD EPYC, Intel Xeon)."]}